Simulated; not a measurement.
{"formula": "Zr2VSi2", "space_group": "P4/mbm", "property": "plasma frequency and Fermi velocity", "method": {"name": "r²SCAN", "program": "The DFT code and BoltzTraP2 26.3.1", "known_error": "In our tests on 28 metals, its plasma frequencies missed the measured ones by 13% in the median and were mostly too high, most of all in the magnets Fe and FeSn, at 1.7 and 2.6 times the measured."}, "notes": ["BoltzTraP2 interpolated the bands from 1879 irreducible k-points. The sums over the Fermi surface are at 300 K, without spin–orbit coupling, averaged over magnetic domains. The plasma frequency is Drude's, unscreened. All electrons are taken to have one mean free path λ, which isn't calculated. Correlations that make electrons heavier are left out.", "These are the figures of the magnetic order that is given, and can change much with that order.", "The remaining notes are on the crystal's structure and ground state.", "r²SCAN can give a metal moments that are too large, or that the real one lacks, and can choose the wrong order."], "values": {"plasma_frequency_eV": 1.89, "rms_fermi_velocity_1e5_m_per_s": 2.04, "resistivity_times_mean_free_path_1e-16_ohm_m2": 31.9, "lowest_plasma_frequency_eV": 1.84, "highest_plasma_frequency_eV": 2.0, "resistivity_times_mean_free_path_along_best_axis_1e-16_ohm_m2": 28.1, "resistivity_times_mean_free_path_along_worst_axis_1e-16_ohm_m2": 34.2}, "structure": {"cell": {"a": 6.696, "c": 3.817}, "sites": [["Zr", "4g", 0.1742, 0.6742, 0], ["V", "2b", 0, 0, 0.5], ["Si", "4h", 0.372, 0.872, 0.5]], "relaxed_in": "r²SCAN", "starting_structure": "a calculated one from the Alexandria database"}, "ground_state": {"method": "r²SCAN", "program": "dft", "energy_above_hull_meV_per_atom": 57, "magnetic_order": "antiferromagnetic"}, "notes_on_the_results": {"notes": ["The plasma frequency is 1.84 eV in the ab plane and 2.00 along c, with a root mean square of 1.89. On their own k-mesh, these sums have 0.57 states per eV and atom at the Fermi level.", "The resistivity times λ is 34.2 × 10⁻¹⁶ Ω m² in the ab plane and 28.1 along c, with a harmonic mean of 31.9."]}, "run_times": {"this_property": ["r²SCAN single point with band energies, 13 runs (20 atoms, 256 k-points, spin-polarised): from 35 s (bands at 46 k-points) to 1.8 min (bands at 470 k-points) on 16 vCPUs, summing to 18 min.", "BoltzTraP2, band interpolation and Boltzmann transport, 5 runs (20 atoms): from 4 s (16 bands, 46 irreducible k-points) to 21 s (18 bands, 1,879 irreducible k-points) on 4 vCPUs (AMD EPYC), summing to 40 s.", "Together these used 4.8 vCPU-hours."]}}